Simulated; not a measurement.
{"formula": "Cs2BaPb2Se4", "space_group": "C2/m", "property": "band gap", "method": {"name": "HSE06, without phonons or spin–orbit coupling, but for the values that name the coupling", "program": "dft", "known_error": "In our tests on 56 compounds of Tl, Pb or Bi, HSE06 without spin–orbit coupling missed the measured gap by 0.5 eV on average, and was usually too wide."}, "notes": ["HSE06's band edges were sought on its k-mesh, at points where the ground state's bands lie at or near their edges, and where its own levels pointed to a narrower gap. So a place that symmetry doesn't fix is usually taken from those bands, and is only rough.", "The change that spin–orbit coupling makes to the gap is from HSE06 made self-consistent with it.", "In our tests on 16 gaps under 4 eV, HSE06 with the coupling was 0.2 eV narrower than measured on average, and it can be 1 eV narrower in an ionic crystal.", "Coordinates of k are in the reciprocal axes of the conventional cell."], "structure": {"cell": {"a": 19.111, "b": 4.379, "c": 9.085, "beta": 118.28}, "sites": [["Cs", "4i", 0.1177, 0, 0.5464], ["Ba", "2a", 0, 0, 0], ["Pb", "4i", 0.3099, 0, 0.9605], ["Se", "4i", 0.1906, 0, 0.2433], ["Se", "4i", 0.4609, 0, 0.219]], "relaxed_in": "r²SCAN+rVV10", "starting_structure": "a calculated one from the Alexandria database"}, "values": {"band_gap_eV": 1.64, "gap_type": "indirect, but nearly direct", "valence_top_at": "near k = (0.05, 0.09, 0.04)", "conduction_bottom_at": "Γ", "least_direct_gap_eV": 1.67, "least_direct_gap_at": "Γ", "band_gap_with_spin_orbit_eV": 1.48, "least_direct_gap_with_spin_orbit_eV": 1.51}, "ground_state": {"method": "r²SCAN+rVV10", "program": "dft", "energy_above_hull_meV_per_atom": 12, "band_gap_eV": 1.35, "band_gap_with_spin_orbit_eV": 1.2, "magnetic_order": "none"}, "notes_on_the_results": {"notes": ["At their nearest, the two edges' k-points lie 0.13 Å⁻¹ apart."]}, "run_times": {"this_property": ["HSE06 single point with band energies, 2 runs (9 atoms): 15 s (15 k-points, bands at 2 k-points) and 34 s (48 k-points, bands at 3 k-points) on 16 vCPUs (Intel Xeon).", "HSE06+SOC single point with band energies (9 atoms, 15 k-points, bands at 2 k-points): 68 s on 16 vCPUs (Intel Xeon).", "Together these used 31 vCPU-minutes."]}}